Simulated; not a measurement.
{"formula": "CuCrZrS4", "space_group": "P2/m", "property": "band gap and magnetic moments under pressure", "method": {"name": "r²SCAN, from cells of slightly less and more volume with the shape and atoms relaxed, at 0 K", "program": "dft", "known_error": "In our tests of r²SCAN on nine mostly stiff crystals without moments, the gap's dE/d ln V was on average 1.0 eV from the measured one and its dE/dP 7 meV per GPa, though a soft crystal's error per GPa can be many times that, and those tests say nothing of a magnet's slopes."}, "notes": ["The remaining notes are on the crystal's structure and ground state.", "r²SCAN can choose the wrong magnetic order, or give one to a crystal that really has none."], "caution": "The crystal's structure or ground state is in some doubt; see the notes after the results.", "structure": {"cell": {"a": 5.878, "b": 3.573, "c": 6.109, "beta": 92.11}, "sites": [["Cu", "1a", 0, 0, 0], ["Cr", "1d", 0.5, 0, 0], ["Zr", "1h", 0.5, 0.5, 0.5], ["S", "2m", 0.2521, 0, 0.3124], ["S", "2n", 0.2595, 0.5, 0.8408]], "relaxed_in": "r²SCAN", "starting_structure": "a calculated one from the Materials Project"}, "values": {"gap_slope_with_pressure_meV_per_GPa": -25.4, "gap_slope_with_log_volume_eV": 1.79, "least_direct_gap_slope_with_log_volume_eV": 1.79, "log_moment_slope_with_log_volume": 0.26, "hydrostatic_bulk_modulus_GPa": 70.4}, "ground_state": {"method": "r²SCAN", "program": "dft", "energy_above_hull_meV_per_atom": 75, "band_gap_eV": 0.25, "magnetic_order": "antiferromagnetic"}, "notes_on_the_results": {"notes": ["With 1% less and more volume (steps of 0.01 in ln V), and the shape and atoms relaxed, in the same magnetic order, the pressure changes by +0.73 and −0.68 GPa, which is a bulk modulus of 70.4 GPa. Each 1% of volume changes a by 0.49%, b by 0.28% and c by 0.25%, and the angles too.", "The r²SCAN gap changes by −18 meV when squeezed and by +18 meV when stretched, so dE/d ln V is 1.79 eV and dE/dP is −25.4 meV per GPa.", "The gap stays direct, so the least direct gap has nearly the same slope.", "The integral of the spin density's size, which is 0.50 μB per atom, changes by −0.26% when squeezed and by +0.25% when stretched, so d ln m/d ln V is 0.26.", "The remaining notes are on the crystal's structure and ground state.", "The crystal lies 75 meV per atom above another structure of this formula, one from the Materials Project in space group Imma.", "Calculated moments can open a gap as narrow as this crystal's in one that is really a metal, as r²SCAN's do in TaSe₂, though a real gap may also be wider."]}, "run_times": {"this_property": ["r²SCAN relaxation in a fixed cell, 7 runs (14 atoms, 168 k-points, spin-polarised): from 15 s (3 steps) to 71 s (4 steps) on 16 vCPUs, summing to 4.3 min.", "r²SCAN single point with band energies, 3 runs (14 atoms, 168 k-points, bands at 160 k-points, spin-polarised): 13 to 32 s each on 16 vCPUs, summing to 77 s.", "Together these used 89 vCPU-minutes."]}}